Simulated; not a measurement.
{"formula": "CH3NH3AsO2·H2O", "space_group": "P2_1", "property": "surface energy and band edges", "of": {"face": "(1 0 1)", "termination": "2 H, with O at 0.12 Å beneath it as cut"}, "method": {"name": "r²SCAN+rVV10 on a slab, with HSE06 for the band edges that are marked so", "program": "dft", "known_error": "In our tests on ten faces, ionisation energies were on average 0.4 eV off in HSE06 and 0.8 in r²SCAN, and up to 1.1 and 1.7 too low (MgO), and seven faces' affinities 0.3 and 0.4 eV off on average, and up to 0.9 and 1.2; the surface energy is untested."}, "notes": ["Layers, chains or molecules can stay where the learned potential left them, with forces under the limit, so the outer atoms' moves are unsure.", "The cut breaks only hydrogen bonds, 7.2 H···O (1.69 to 1.95 Å) per nm², for the two new faces together.", "The slab is bare and stoichiometric. A learned potential (PET-OMat) chose its cut and starting positions, from which r²SCAN+rVV10 relaxed it, with its middle held. A reconstruction may have been missed.", "The remaining notes are on the crystal's structure and ground state.", "The gap in r²SCAN+rVV10 is typically 20 to 30% too narrow, by our tests."], "structure": {"cell": {"a": 5.411, "b": 4.652, "c": 10.226, "beta": 94.47}, "sites": [["C", "2a", 0.0411, 0, 0.1603], ["H", "2a", 0.1102, 1.0002, 0.3623], ["H", "2a", 0.1212, 0.4986, 0.9097], ["H", "2a", 0.149, 0.1939, 0.1462], ["H", "2a", 0.1491, 0.6806, 0.6899], ["H", "2a", 0.1453, 0.3096, 0.6904], ["H", "2a", 0.1549, 0.8116, 0.145], ["H", "2a", 0.4206, 0.0025, 0.85], ["H", "2a", 0.4989, 0.8283, 0.9804], ["As", "2a", 0.4371, 0.4883, 0.395], ["O", "2a", 0.3004, 0.9944, 0.6877], ["O", "2a", 0.4349, 0.1094, 0.4431], ["O", "2a", 0.4859, 0.5156, 0.0635], ["N", "2a", 0.0415, 0.4964, 0.7048]], "relaxed_in": "r²SCAN+rVV10", "starting_structure": "a measured one from the Crystallography Open Database", "slab": {"atoms": 140, "thickness_A": 23.1, "surface_cell": {"a": 4.65, "b": 11.94, "gamma": 90.0}}}, "values": {"surface_energy_J_per_m2": 0.26, "ionisation_energy_eV": 4.91, "electron_affinity_eV": 0.68, "ionisation_energy_hse06_eV": 5.38, "electron_affinity_hse06_eV": 0.23, "tensile_surface_stress_averaged_over_directions_N_per_m": 0.1, "outer_atoms_move_out_from_slab_middle_A": {"H": {"least": -0.2, "greatest": 0.18}}}, "ground_state": {"method": "r²SCAN+rVV10", "program": "dft", "energy_above_hull_meV_per_atom": 66, "magnetic_order": "none"}, "notes_on_the_results": {"notes": ["Another cut of this face gives 0.24 J/m², as the mean of its two sides."]}, "run_times": {"this_property": ["The learned potential PET-OMat, first guess at the structure, which DFT may not use (28 atoms): 9 s on 4 vCPUs (AMD EPYC).", "The learned potential PET-OMat, screening and relaxations of candidate slabs, 3 runs (at most 128 atoms): from 4.0 min (1 face) to 20 min (13 faces) on 16 vCPUs (AMD EPYC), summing to 30 min.", "r²SCAN+rVV10 relaxation in a fixed cell, 10 runs (cell with vacuum): from 28 s (84 atoms, 12 k-points, 5 steps) to 4.8 min (140 atoms, 8 k-points, 7 steps) on 16 vCPUs (Intel Xeon), summing to 13 min.", "r²SCAN+rVV10 single point, 20 runs: from 7 s (28 atoms, 60 k-points) to 60 s (140 atoms, 10 k-points, cell with vacuum) on 16 vCPUs, summing to 7.9 min.", "r²SCAN+rVV10 single point with band energies, 5 runs (cell with vacuum): from 45 s (84 atoms, 20 k-points, bands at 38 k-points) to 2.2 min (140 atoms, 10 k-points, bands at 22 k-points) on 16 vCPUs, summing to 6.4 min.", "r²SCAN+rVV10 single point with band energies, 2 runs (28 atoms, bands at 1 k-point): 19 s (24 k-points) and 22 s (32 k-points) on 4 vCPUs (Intel Xeon).", "HSE06 single point with band energies (28 atoms, 24 k-points, bands at 5 k-points): 16 s on 16 vCPUs (Intel Xeon).", "HSE06 single point, 5 runs (cell with vacuum): from 48 s (56 atoms, 9 k-points) to 2.0 min (84 atoms, 6 k-points) on 16 vCPUs, summing to 6.7 min.", "Together these used 17 vCPU-hours.", "These runs were for 5 cuts of its faces together."]}}